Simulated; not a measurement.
{"formula": "SrSnF4", "space_group": "P4/mmm", "property": "band gap", "method": {"name": "HSE06, without phonons or spin–orbit coupling, but for the values that name the coupling", "program": "dft"}, "notes": ["The change that spin–orbit coupling makes to the gap is from HSE06 made self-consistent with it."], "caution": "The crystal's structure or ground state is in some doubt; see the notes after the results.", "structure": {"cell": {"a": 4.107, "c": 5.799}, "sites": [["Sr", "1a", 0, 0, 0], ["Sn", "1d", 0.5, 0.5, 0.5], ["F", "4i", 0, 0.5, 0.2484]], "relaxed_in": "r²SCAN", "starting_structure": "a calculated one from the Alexandria database"}, "values": {"band_gap_eV": 4.15, "gap_type": "indirect", "valence_top_at": "A", "conduction_bottom_at": "Z", "least_direct_gap_eV": 5.4, "least_direct_gap_at": "X", "band_gap_with_spin_orbit_eV": 4.12, "least_direct_gap_with_spin_orbit_eV": 5.37}, "ground_state": {"method": "r²SCAN", "program": "dft", "energy_above_hull_meV_per_atom": 80, "band_gap_eV": 3.33, "band_gap_with_spin_orbit_eV": 3.3, "magnetic_order": "none"}, "notes_on_the_results": {"notes": ["The remaining notes are on the crystal's structure and ground state.", "Another structure of this formula, one built by analogy with a form of BaSnF₄, in space group P4/nmm, lies 53 meV per atom below the crystal."], "on_the_method": {"known_error": "In our tests on ten ionic halides to which it gave 4 to 6 eV, HSE06 was 1.1 to 2.6 eV narrower than the measured band gap."}}, "run_times": {"this_property": ["HSE06 single point with band energies (6 atoms, 64 k-points, bands at 1 k-point): 7 s on 16 vCPUs (AMD EPYC).", "HSE06 single point (6 atoms, 32 k-points): 7 s on 16 vCPUs (AMD EPYC).", "HSE06+SOC single point (6 atoms, 32 k-points): 11 s on 16 vCPUs (AMD EPYC).", "Together these used 6.7 vCPU-minutes."]}}